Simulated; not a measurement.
{"formula": "Sn2WO5", "space_group": "P2_1/c", "property": "vacancy", "of": {"defect": "W vacancy", "charge": 0}, "method": {"name": "r²SCAN+rVV10 supercell, relaxed in a fixed cell", "program": "dft", "known_error": "In 25 pure metals the vacancy's energy was 0.3 eV from the measured one on average and up to 1.1 eV off, and five vacancies other than O's in compounds with a gap were 0.2 to 1.1 eV too low; no alloy or metallic compound was checked, and of magnetic compounds only two oxides, whose O vacancies were 0.3 and 0.9 eV too high."}, "notes": ["Only the neutral defect was calculated, though in a crystal with a gap a charged one may cost less.", "An element's sites are numbered in the order in which the structure lists them.", "The values leave out spin–orbit coupling.", "The remaining notes are on the crystal's structure and ground state.", "The gap in r²SCAN+rVV10 is typically 20 to 30% too narrow, by our tests."], "values": {"formation_energy_with_its_atom_put_in_its_element_eV": null, "element_as": null, "change_of_net_moment_muB": null}, "structure": {"cell": {"a": 7.943, "b": 13.651, "c": 10.61, "beta": 114.41}, "sites": [["Sn", "4e", 0.059, 0.1501, 0.1083], ["Sn", "4e", 0.1931, 0.0982, 0.7984], ["Sn", "4e", 0.2601, 0.6476, 0.041], ["Sn", "4e", 0.4036, 0.6019, 0.7297], ["W", "4e", 0.2243, 0.168, 0.4626], ["W", "4e", 0.4317, 0.6736, 0.3954], ["O", "4e", 0.0161, 0.2157, 0.4862], ["O", "4e", 0.1479, 0.0587, 0.3755], ["O", "4e", 0.1756, 0.2372, 0.2921], ["O", "4e", 0.2212, 0.7193, 0.4167], ["O", "4e", 0.3082, 0.1134, 0.6507], ["O", "4e", 0.3119, 0.1809, 0.0617], ["O", "4e", 0.3516, 0.5633, 0.3046], ["O", "4e", 0.3741, 0.7419, 0.2206], ["O", "4e", 0.4825, 0.119, 0.9201], ["O", "4e", 0.4856, 0.1773, 0.5161]], "relaxed_in": "r²SCAN+rVV10", "starting_structure": "a calculated one from the Materials Project"}, "ground_state": {"method": "r²SCAN+rVV10", "program": "dft", "energy_above_hull_meV_per_atom": 29, "magnetic_order": "none"}, "notes_on_the_results": {"notes": ["Its energy isn't settled. Of the 94 atoms over 5.0 Å away, it moves 9 by more than the 0.5 Å that is allowed. The largest such move is O's 1.10 Å, so the supercell may be too small for it, or the crystal unstable. In a supercell of 128 atoms that repeats every 10.6 Å, the calculation gave 7.85 eV for the vacancy on W2, against bcc W (space group Im-3m). A lone vacancy's energy in this crystal may be very different, so nothing here counts as a value. A learned potential (PET-OMat) gave DFT its first guess. Six further starting structures for DFT, on one of the sites, had a new bond or two between the vacancy's anions. Those gave no clearly lower form."]}, "run_times": {"this_property": ["The learned potential PET-OMat, relaxations of a supercell with a vacancy (127 atoms, 2 defect positions): 14 min on 16 vCPUs (AMD EPYC).", "r²SCAN+rVV10 relaxation in a fixed cell, 9 runs (4 k-points): from 2.2 min (127 atoms, 12 steps) to 9.2 min (127 atoms, 27 steps) on 16 vCPUs (AMD EPYC), summing to 47 min.", "r²SCAN+rVV10 single point, 21 runs: from 34 s (64 atoms, 24 k-points) to 2.2 min (127 atoms, 4 k-points, spin-polarised) on 16 vCPUs (AMD EPYC), summing to 32 min.", "Together these used 25 vCPU-hours.", "Its runs, timed or not, include those on the perfect crystal, but not any shared ones behind its element's energy."]}}